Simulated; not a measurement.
{"formula": "BaMgPF", "space_group": "P4/nmm", "property": "electronic permittivity and Born charges", "method": {"name": "HSE06 perturbation theory, with the ions held, on the structure from r²SCAN", "program": "dft", "known_error": "In our tests of HSE06 on 19 crystals without moments, the electronic permittivity was typically 2% from the measured one, and at worst 35% too low."}, "notes": ["The indices and the reflectance, at normal incidence, hold well below the gap and above the vibrations, and the polarisability is by Clausius and Mossotti's relation. A single permittivity is a mean over directions, and the single index and the reflectance follow from the mean electronic permittivity. The principal indices are listed lowest first, and the birefringence is their spread.", "Tensors have x along a and y in the plane of a and b, and a Born tensor is that of the atom at its site's listed position, with a row for each direction of the field.", "The structure's stability wasn't tested in HSE06.", "The remaining notes are on the crystal's structure and ground state.", "The gap in r²SCAN is typically 20 to 30% too narrow, by our tests."], "values": {"electronic_permittivity": 5.03, "refractive_index": 2.24, "principal_refractive_indices": [2.037, 2.34, 2.34], "birefringence": 0.303, "reflectance_below_the_gap": 0.147, "electronic_polarisability_Å3_per_formula_unit": 12.1, "electronic_permittivity_tensor": [[5.47, 0, 0], [0, 5.47, 0], [0, 0, 4.15]], "born_charges_e": [{"site": "Ba", "mean": 2.94, "tensor": [[2.69, 0, 0], [0, 2.69, 0], [0, 0, 3.43]]}, {"site": "Mg", "mean": 1.41, "tensor": [[1.82, 0, 0], [0, 1.82, 0], [0, 0, 0.6]]}, {"site": "P", "mean": -2.63, "tensor": [[-3.1, 0, 0], [0, -3.1, 0], [0, 0, -1.69]]}, {"site": "F", "mean": -1.72, "tensor": [[-1.41, 0, 0], [0, -1.41, 0], [0, 0, -2.34]]}]}, "structure": {"origin_choice": 2, "cell": {"a": 4.319, "c": 9.518}, "sites": [["Ba", "2c", 0.25, 0.25, 0.3404], ["Mg", "2a", 0.75, 0.25, 0], ["P", "2c", 0.25, 0.25, 0.8478], ["F", "2b", 0.75, 0.25, 0.5]], "relaxed_in": "r²SCAN", "starting_structure": "a calculated one, made by putting other elements into a structure from the Materials Project or the Crystallography Open Database and relaxing it with the learned potential PET-OMat"}, "ground_state": {"method": "r²SCAN", "program": "dft", "energy_above_hull_meV_per_atom": 0, "magnetic_order": "none"}, "run_times": {"this_property": ["HSE06 single point (8 atoms, 32 k-points): 8 s on 16 vCPUs (AMD EPYC).", "HSE06 DFPT permittivity and Born charges with their ground state (8 atoms, 32 k-points, 128-point k-mesh for the field's response in a reduced basis, 600-point k-mesh for the sum of the electric susceptibility, 18-point k-mesh for the exact exchange in that response): 9.1 min on 16 vCPUs (AMD EPYC).", "Together these used 2.5 vCPU-hours."]}}